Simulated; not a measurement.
{"formula": "K2LiGaBi2", "space_group": "Ibam", "property": "orbital make-up of the electronic states", "method": {"name": "r²SCAN+rVV10, with Löwdin's projections of the states", "program": "our DFT code", "known_error": "In our tests on 61 crystals, our DFT code and VASP agreed within 0.05 eV on a centre and 1 point on a share nine times in ten, but another choice of orbitals often changes a share by 10 to 60% of itself, and typically moves a centre by 0.1 eV, or by 0.3 for an early metal's d and 0.7 for a metal's p."}, "notes": ["Our DFT code projects the states on free atoms' orbitals, made orthogonal by Löwdin's method, and our own script averages over energy, so counts and shares are approximate.", "A shell's centre is the mean energy of the middle 80% of its filled states, over all its element's atoms, and its marks are the means around their 10% and 90% points. Its count includes its share of the bonds, so a formally empty shell has one too.", "Energies are from the valence-band top, and states are counted down to −17 eV. A shell may have gaps between its marks, so its centre is a mean and needn't be a level. Weight in a distant band can pull a mark far out, and the centre too.", "The shares of the highest filled and the lowest empty state are means over any states that are degenerate with them. Those within 0.3 eV can differ, since a flatter band nearby can outweigh that state.", "The rest of the states lies in shells that aren't named, such as most elements' outer s, or in no orbital, as between the atoms. Most metals' empty p shells aren't projected on, so their neighbours' counts and shares take in part of that weight.", "These states are calculated without spin–orbit coupling, which would split Bi 6p, and could mix or swap the make-up of the band edges.", "The remaining notes are on the crystal's structure and ground state.", "Without spin–orbit coupling, the gap in r²SCAN+rVV10 of a compound of Pb, Bi or Po can be far wider than the real one, as it is in PbTe and Bi₂Te₃.", "With spin–orbit coupling a gap in r²SCAN+rVV10 is usually too narrow, so it needn't be nearer the real one than the gap without."], "values": {"filled_shells": {"K 3p": {"electrons_per_atom": 6.0, "centre_eV": -14.99, "lower_mark_eV": -15.0, "upper_mark_eV": -14.9}, "Ga 4s": {"electrons_per_atom": 1.2, "centre_eV": -6.19, "lower_mark_eV": -10.9, "upper_mark_eV": -5.2}, "Ga 4p": {"electrons_per_atom": 2.0, "centre_eV": null, "lower_mark_eV": null, "upper_mark_eV": -1.4}, "Bi 6s": {"electrons_per_atom": 1.7, "centre_eV": -10.46, "lower_mark_eV": -11.2, "upper_mark_eV": -7.5}, "Bi 6p": {"electrons_per_atom": 4.1, "centre_eV": -1.66, "lower_mark_eV": -4.4, "upper_mark_eV": -0.5}}, "shares_within_0.3_eV_of_the_valence_band_top_percent": {"Bi 6p": 94, "Ga 4p": 2, "the rest": 4}, "shares_within_0.3_eV_of_the_conduction_band_bottom_percent": {"Bi 6p": 42, "Ga 4s": 30, "Ga 4p": 3, "Bi 6s": 1, "the rest": 23}, "shares_of_the_highest_filled_state_percent": {"Bi 6p": 97, "the rest": 3}, "shares_of_the_lowest_empty_state_percent": {"Bi 6p": 47, "Ga 4s": 31, "the rest": 22}}, "structure": {"cell": {"a": 6.798, "b": 15.937, "c": 6.923}, "sites": [["K", "8j", 0.2397, 0.167, 0], ["Li", "4a", 0, 0, 0.25], ["Ga", "4b", 0.5, 0, 0.25], ["Bi", "8j", 0.2306, 0.4004, 0]], "relaxed_in": "r²SCAN+rVV10", "starting_structure": "a calculated one, made by putting other elements into a structure from the Materials Project or the Crystallography Open Database and relaxing it with the learned potential PET-OMat"}, "ground_state": {"method": "r²SCAN+rVV10", "program": "our DFT code", "energy_above_hull_meV_per_atom": 0, "magnetic_order": "none"}, "notes_on_the_results": {"notes": ["Part of Ga 4p lies far down, among the s bands, which pull its lower mark down to −10.5 eV, and can pull its centre too, which comes out at −3.76 eV, so neither is given as a value.", "The highest energy at which K 3p holds most of the states is −14.90 eV, and the next band begins 3.40 eV above that.", "The remaining notes are on the crystal's structure and ground state.", "Spin–orbit coupling takes the ground state's density of states at the Fermi level from 0.00 to 0.07 per eV per atom."]}, "run_times": {"this_property": ["Our DFT code, r²SCAN+rVV10 single point with density of states (12 atoms, 5×5×5 k-mesh, 9×9×9 k-mesh for the density of states): 40 s on 16 vCPUs (Intel Xeon)."]}}